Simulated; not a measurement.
{"material": "amorphous Zn₄₆Mg₂₈Hf₂₁In₅ oxide", "family": "amorphous oxide semiconductors", "design": {"base": "Zn", "second": "In", "second_percent": 5, "third": "Mg", "third_percent": 28, "fourth": "Hf", "fourth_percent": 21}, "nominal_atomic_percent": {"Hf": 9.4, "In": 2.24, "Mg": 12.53, "O": 55.26, "Zn": 20.58}, "method": "One cell of this glass, which learned potentials quenched from the melt and DFT then relaxed. One cell's values scatter about the glass's. Springs kept the hot anions from pairing. So fast a quench leaves more disorder than a real glass has, and the composition may really crystallise or unmix. VASP then calculated the cells in r²SCAN+rVV10 at one k-point, without spin. A cell counts as relaxed if no force is over 0.15 eV/Å. A learned potential proposes how the ions follow a strain or a field, and directions in which it slides are pinned. That can leave one cell's modulus a fifth too high. The moduli are Voigt's averages, an upper bound. Neighbours are counted within 1.32 times the cation's usual distance to its three nearest anions, and their means are over the cations. The mean bond length averages each kind of bond's median. The formation energy is from the elements' crystals and molecules, whose runs had their own cutoff and k-meshes, with no correction. The electrons' responses are plain r²SCAN's. The spectrum is of independent electrons on a finer mesh, with the empty bands raised by HSE06's shift. Tauc's line is fitted where α is 30,000 to 200,000 per cm, and no gap is given where it ends well below the cells' lowest transitions. The index is at 633 nm, from ε∞ in a finite field, with that spectrum's dispersion.", "check_against_measurements": {"summary": "Against measurements on dense films and bulk glasses of oxides and oxynitrides, this method's mean error, and its root-mean-square error in a change, were: density 1% low and 5% (45 cases); Young's modulus 18% low and 21% (29 cases); index 1% high and 3% (34 cases); dielectric constant κ 3% low and 37% (76 cases); Tauc gap 13% low and 23% (31 cases, and 1 with no value). Over amorphous materials of all sorts, they were 1% high and 2% for 50 bond lengths, and 1% high and 13% for 53 coordination numbers. No formation energy or thermal conductivity was compared.", "properties": {"density": {"bar": "met", "least_change_taken_as_resolved": "12%"}, "Young's modulus": {"bar": "missed, with an error in a change of 21% (23% among films), against a bar of 11% and 64% for predicting no change", "least_change_taken_as_resolved": "26%"}, "refractive index": {"bar": "missed, with an error in a change of 4.1% among films, against a bar of 3.5% and 19% for predicting no change", "least_change_taken_as_resolved": "7%"}, "dielectric constant κ": {"bar": "missed, with an error in a change of 37% (45% among films), against a bar of 15% and 90% for predicting no change", "least_change_taken_as_resolved": "57%"}, "mean bond length": {"bar": "missed, with an error in a change of 2.7% among films, against a bar of 2% and 22% for predicting no change", "least_change_taken_as_resolved": "4%"}, "mean coordination number": {"bar": "missed, with an error in a change of 13% (15% among films), against a bar of 10% and 69% for predicting no change", "least_change_taken_as_resolved": "17%"}}}, "atoms_in_the_cell": {"Hf": 9, "In": 2, "Mg": 12, "O": 53, "Zn": 20}, "density_g_per_cm3": 6.004, "youngs_modulus_gpa": 99.188, "mean_coordination": 4.837, "mean_bond_length_angstrom": 2.035, "formation_energy_ev_per_atom": -2.469, "bulk_modulus_gpa": 94.779, "shear_modulus_gpa": 37.413, "failures": [], "structure_from_the_learned_potential": {"cubic_cell_side_angstrom": 10.606, "positions_angstrom": {"Hf": [[10.116, 7.129, 7.311], [0.142, 5.356, 3.732], [5.623, 1.12, 5.484], [0.683, 6.604, 0.932], [7.719, 4.211, 7.758], [4.422, 5.973, 2.626], [2.424, 1.153, 7.399], [6.165, 4.016, 0.174], [4.201, 1.319, 0.056]], "In": [[0.517, 4.384, 8.692], [0.518, 0.584, 4.102]], "Mg": [[8.731, 8.509, 1.98], [6.849, 0.874, 2.335], [0.423, 2.788, 6.164], [9.703, 1.646, 9.13], [9.16, 3.647, 0.744], [6.659, 1.494, 8.708], [9.173, 9.209, 9.839], [4.773, 6.264, 8.997], [5.155, 5.353, 5.558], [2.618, 2.846, 4.149], [4.537, 9.685, 8.209], [8.052, 6.367, 5.14]], "O": [[10.289, 0.142, 10.395], [7.001, 5.162, 6.179], [3.935, 10.372, 1.258], [8.465, 0.299, 8.045], [8.802, 4.777, 3.858], [2.789, 0.464, 9.349], [0.001, 3.007, 10.218], [4.262, 1.861, 6.831], [0.297, 7.274, 2.958], [9.565, 7.594, 0.448], [5.084, 7.717, 1.826], [8.585, 2.148, 1.94], [7.909, 5.151, 0.637], [4.062, 4.382, 4.134], [9.165, 5.758, 8.411], [1.198, 2.085, 2.858], [5.096, 2.825, 9.395], [9.593, 3.376, 7.421], [4.181, 1.629, 4.066], [5.885, 10.147, 6.736], [10.095, 6.487, 5.322], [2.936, 9.793, 7.075], [1.291, 4.236, 4.947], [6.012, 4.716, 2.285], [1.785, 8.431, 0.589], [7.562, 8.31, 9.176], [0.273, 9.462, 5.535], [0.431, 1.159, 7.728], [1.133, 6.046, 7.388], [8.476, 8.049, 6.302], [6.816, 2.109, 4.137], [7.805, 2.922, 9.607], [2.904, 2.763, 0.61], [7.662, 9.924, 1.131], [4.581, 5.32, 0.192], [5.578, 0.169, 9.563], [1.5, 5.586, 10.058], [5.907, 10.249, 3.775], [6.871, 2.403, 6.93], [10.044, 9.839, 2.803], [4.126, 5.33, 7.243], [2.065, 3.315, 7.652], [1.81, 1.506, 5.484], [4.63, 8.157, 9.457], [2.363, 9.694, 3.684], [6.502, 5.258, 9.019], [10.505, 4.887, 1.753], [0.015, 8.7, 8.498], [7.903, 7.471, 3.411], [5.104, 6.847, 4.334], [2.464, 5.891, 2.081], [5.681, 2.211, 1.305], [9.645, 1.821, 5.023]], "Zn": [[2.38, 5.013, 6.408], [8.007, 6.545, 9.869], [6.293, 9.176, 10.438], [4.013, 10.555, 3.13], [1.243, 8.965, 2.367], [9.717, 8.324, 4.484], [1.089, 2.429, 1.058], [5.331, 3.076, 3.211], [2.826, 4.627, 0.465], [9.414, 0.542, 1.414], [4.18, 3.512, 7.884], [10.216, 10.129, 7.213], [8.569, 1.581, 6.531], [6.003, 8.37, 3.543], [8.557, 2.854, 3.768], [3.791, 8.505, 0.589], [2.276, 9.287, 5.481], [7.714, 5.705, 2.465], [1.341, 9.829, 9.816], [7.375, 9.174, 7.39]]}}, "structure_relaxed_by_dft": {"cubic_cell_side_angstrom": 10.581, "positions_angstrom": {"Hf": [[10.096, 7.143, 7.278], [0.14, 5.362, 3.725], [5.618, 1.13, 5.491], [0.689, 6.605, 0.91], [7.682, 4.197, 7.735], [4.452, 5.966, 2.528], [2.412, 1.164, 7.383], [6.184, 3.975, 0.173], [4.198, 1.293, 0.08]], "In": [[0.499, 4.393, 8.647], [0.53, 0.55, 4.12]], "Mg": [[8.725, 8.495, 1.973], [6.853, 0.877, 2.35], [0.419, 2.787, 6.14], [9.652, 1.655, 9.126], [9.198, 3.656, 0.781], [6.629, 1.44, 8.668], [9.114, 9.223, 9.825], [4.751, 6.235, 8.979], [5.129, 5.357, 5.496], [2.6, 2.835, 4.1], [4.501, 9.657, 8.231], [8.03, 6.346, 5.129]], "O": [[10.261, 0.161, 10.384], [6.964, 5.139, 6.146], [3.895, 10.319, 1.283], [8.434, 0.302, 8.058], [8.786, 4.775, 3.843], [2.784, 0.469, 9.332], [0.006, 3.013, 10.175], [4.246, 1.87, 6.823], [0.303, 7.256, 2.931], [9.534, 7.584, 0.44], [5.213, 7.713, 1.712], [8.564, 2.162, 1.932], [7.926, 5.121, 0.61], [4.041, 4.4, 4.042], [9.135, 5.752, 8.361], [1.204, 2.009, 2.824], [5.085, 2.788, 9.381], [9.556, 3.383, 7.368], [4.168, 1.642, 4.084], [5.859, 10.155, 6.775], [10.066, 6.489, 5.303], [2.926, 9.779, 7.067], [1.291, 4.219, 4.91], [6.049, 4.688, 2.257], [1.757, 8.429, 0.586], [7.505, 8.301, 9.198], [0.25, 9.404, 5.56], [0.415, 1.184, 7.721], [1.137, 6.059, 7.335], [8.424, 8.022, 6.303], [6.808, 2.106, 4.127], [7.784, 2.892, 9.556], [2.911, 2.749, 0.632], [7.654, 9.919, 1.17], [4.586, 5.291, 0.22], [5.571, 0.13, 9.595], [1.498, 5.584, 10.004], [5.904, 10.236, 3.8], [6.848, 2.383, 6.898], [10.016, 9.805, 2.83], [4.132, 5.319, 7.2], [2.049, 3.32, 7.621], [1.806, 1.511, 5.47], [4.565, 8.11, 9.43], [2.363, 9.644, 3.718], [6.472, 5.232, 9.0], [10.523, 4.869, 1.752], [10.581, 8.696, 8.502], [7.904, 7.464, 3.408], [5.084, 6.853, 4.259], [2.493, 5.964, 2.019], [5.678, 2.185, 1.315], [9.629, 1.794, 5.007]], "Zn": [[2.386, 5.01, 6.371], [8.0, 6.537, 9.839], [6.234, 9.083, 10.522], [3.997, 10.544, 3.155], [1.263, 8.933, 2.382], [9.647, 8.325, 4.47], [1.089, 2.361, 1.017], [5.315, 3.066, 3.19], [2.804, 4.605, 0.454], [9.403, 0.551, 1.439], [4.163, 3.513, 7.887], [10.179, 10.127, 7.217], [8.565, 1.586, 6.527], [6.012, 8.375, 3.504], [8.537, 2.857, 3.774], [3.748, 8.461, 0.588], [2.244, 9.18, 5.509], [7.729, 5.708, 2.432], [1.321, 9.81, 9.778], [7.324, 9.134, 7.404]]}}, "run_times": ["melt and quench on the learned potential PET-MAD-S 1.6 (with VASP's single points, to correct its pressure), 6 runs (96 to 103 atoms): 2,488 to 3,713 s each on 16 vCPUs (AMD EPYC).", "r²SCAN+rVV10 relaxation in VASP, 6 runs (96 to 103 atoms): 841 to 1,948 s each on 16 vCPUs (AMD EPYC, Intel Xeon).", "r²SCAN response to a field in VASP, 4 runs (98 to 103 atoms): 982 to 2,093 s each on 16 vCPUs (AMD EPYC, Intel Xeon).", "r²SCAN+rVV10 force constants in VASP, 4 runs (98 to 103 atoms): 1,333 to 2,052 s each on 16 vCPUs (AMD EPYC, Intel Xeon).", "r²SCAN+rVV10 elastic constants in VASP, 6 runs (96 to 103 atoms): 2,328 to 3,596 s each on 16 vCPUs (AMD EPYC, Intel Xeon).", "HSE06 levels in VASP, 4 runs (98 to 103 atoms): 169 to 333 s each on 16 vCPUs (AMD EPYC, Intel Xeon).", "r²SCAN optical spectrum in VASP, 4 runs (98 to 103 atoms): 1,111 to 1,311 s each on 16 vCPUs (AMD EPYC, Intel Xeon)."]}